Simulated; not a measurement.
{"material": "ScIr2", "space_group": "Fd-3m (227)", "method": "Plane-wave PAW DFT in our DFT code, on a perfect, fully ordered crystal, which may really be disordered, or stable only at another pressure or temperature. The main method, r²SCAN, relaxed it at 0 K within its space group, and searched its primitive cell for a lower electronic or magnetic state. Its Fermi surface is in r²SCAN, PBEsol, LAK (the meta-GGA of Lebeda, Aschebrock and Kümmel), HSE06 and r²SCAN with spin–orbit coupling, all from that structure and any moments, with no further search. Spin–orbit coupling is left out unless it's named. The interpolated bands were cut into sheets at a row of energies, for a thermal mean at 295 K, and Chambers's formula was summed over the electrons' semiclassical orbits on them, without magnetic breakdown. Except in any section on phonons, the scattering isn't calculated. Every state is assumed to have either the same mean free path λ or the same relaxation time, whose size then cancels from the weak-field Hall coefficient. In r²SCAN, PBEsol, LAK and HSE06 the sheets are the program's coarser ones, since the run with the usual ones failed. The Hall tensors for assumed scattering in r²SCAN, PBEsol, LAK and HSE06, at 295 K, and any bands' parts of them, come instead from further runs, in which our own code summed the weak-field limit of Chambers's formula over the sheets' triangles, with no orbits. Those sheets were cut at the usual accuracy.", "definitions": "The Hall tensor R is that of E = (R B) × J, and is negative for electrons. Its mean is a third of its trace. The Hall density is 1/|eR|, from that mean, and counts the carriers only for a single round pocket. ρλ is the resistivity times an equal path, and its mean is that of the mean conductivity. The Hall mobility is the size of the mean R over the mean resistivity, so in an anisotropic metal it mixes directions. It's left out where the anisotropy is extreme, or puts it above the mobility for every choice of axes. The ballistic conductance is per area of the named plane. x lies along a, y in the plane of a and b, and z at right angles to both.", "tests": "Our tests, as shares of a Hall tensor's largest component (or of 0.5e-10 m³/C, if that is more), for assumed scattering: in the main method, finer meshes and sheets moved about 4,000 metals' tensors at 0 K by a median 0.3%, about one in 100 by over 10%, and the worst by 56%. Our own sum over the triangles stands in for the orbits where the usual sheets failed, where ρλ differs over tenfold between directions, or where the tensors at 0 and 295 K lie very far apart. In PBEsol, VASP with BoltzTraP2 repeated 131 cells of up to 8 atoms within a median 2.5% for equal paths and 5% for equal times, though a tenth were over about 20% off, and the worst 73%. The finer settings moved the mean transverse magnetoresistance at 100 T nm by a median 0.3% of itself and up to 20%, where it's over 0.001%. HSE06's k-mesh is twice as coarse as the others', and neither it nor the phonons' meshes were tested.", "lab_check": "Our Hall coefficients missed their lab check, which was fixed beforehand for equal paths. In 15 nonmagnetic compounds at room temperature, two of them silicides and none an aluminide, the main method's differed from the measured ones by a median 59%, with one sign wrong, and 5 of 14 elements' signs were wrong too. For equal times the compounds' differed by 57%, with no sign wrong. With the phonons' own scattering they differed by 39%, with no sign wrong, in the 14 that gave a value. Most of the measurements are of films or were read off figures, and three doubtful ones were left out. Other studies of three of our worst misses, which we looked for only afterwards, differ from those used by up to tenfold and lie nearer to ours, so these figures may overstate our errors up to twofold.", "series": ["The Ir–Sc system: Hall coefficients", "Crystals in Fd-3m with 4 Ir and 2 X in the primitive cell: Hall coefficients", "Crystals in Fd-3m with 2 Sc and 4 X in the primitive cell: Hall coefficients"], "doubts": ["Some of these results are doubtful; see the notes after them."], "with_the_phonons'_scattering": {"method": "The linearised Boltzmann equation was solved at 295 K, at each functional's own 0 K lattice and without spin–orbit coupling, with harmonic phonons and their couplings from density-functional perturbation theory. It leaves out thermal expansion, anharmonicity, defects and all other scattering. The mean free path is ρλ over the resistivity, averaged over three axes.", "no_result": {"r²SCAN": "Its harmonic phonons have imaginary modes, of up to 6.2i meV, beside which the scattering has no converged value."}}, "Hall_coefficient_at_295_K_for_assumed_scattering_1e-10_m3_C": {"r²SCAN": {"equal_mean_free_paths": 4.73, "equal_relaxation_times": -5.45}, "PBEsol": {"equal_mean_free_paths": 4.25, "equal_relaxation_times": -5.26}, "LAK": {"equal_mean_free_paths": 4.71, "equal_relaxation_times": -6.66}, "HSE06": {"equal_mean_free_paths": 4.9, "equal_relaxation_times": -5.96}, "r²SCAN with spin–orbit coupling": {"equal_mean_free_paths": -1.14, "equal_relaxation_times": -15.1}}, "its_mean_for_equal_paths": {"sign": "The methods disagree on its sign.", "range_across_methods_1e-10_m3_C": 6.04, "as_percent_of_their_mean_size": 150.0, "equal_times_give_the_opposite_sign_in": ["r²SCAN", "PBEsol", "LAK", "HSE06"]}, "from_that_mean": {"r²SCAN with spin–orbit coupling": {"sign": "as of electrons", "Hall_density_1e22_per_cm3": 5.5, "Hall_density_per_atom": 0.913, "Hall_mobility_for_each_nm_of_path_cm2_V_s": 0.437}}, "by_band_in_r²SCAN_for_equal_paths": {"about": "The bands near the Fermi level, upwards in energy, but for those with next to no part. Two that a screw axis sticks together on a face of the zone count as one.", "bands": [{"percent_of_the_conductivity": 12.2, "part_of_the_mean_Hall_coefficient_1e-10_m3_C": 3.98}, {"percent_of_the_conductivity": 47.7, "part_of_the_mean_Hall_coefficient_1e-10_m3_C": 7.05}, {"percent_of_the_conductivity": 35.4, "part_of_the_mean_Hall_coefficient_1e-10_m3_C": -5.41}, {"percent_of_the_conductivity": 4.7, "part_of_the_mean_Hall_coefficient_1e-10_m3_C": -0.887}]}, "magnetoresistance": {"about": "The rise of the resistivity in a field, in % and to no finer than 0.001, for equal paths. It depends only on the field times the path. A mean is over fields and currents along x, y and z. These values have no lab check.", "transverse_mean": {"r²SCAN": {"100 T nm": 4.4, "1000 T nm": 93.0}, "PBEsol": {"100 T nm": 4.6, "1000 T nm": 94.0}, "LAK": {"100 T nm": 4.2, "1000 T nm": 94.0}, "HSE06": {"100 T nm": 4.2, "1000 T nm": 88.0}, "r²SCAN with spin–orbit coupling": {"100 T nm": 2.1, "1000 T nm": 59.0}}, "longitudinal_mean": {"r²SCAN": {"100 T nm": 1.3, "1000 T nm": 18.0}, "PBEsol": {"100 T nm": 1.4, "1000 T nm": 17.0}, "LAK": {"100 T nm": 1.3, "1000 T nm": 17.0}, "HSE06": {"100 T nm": 1.3, "1000 T nm": 20.0}, "r²SCAN with spin–orbit coupling": {"100 T nm": 0.52, "1000 T nm": 9.5}}}, "Fermi_surface": {"r²SCAN": {"rho_lambda_1e-16_ohm_m2": 19.7, "mean_speed_1e5_m_s": 3.18, "ballistic_conductance_1e15_S_m2": {"(001)": 0.391, "(110)": 0.372, "(111)": 0.373}}, "PBEsol": {"rho_lambda_1e-16_ohm_m2": 19.8, "mean_speed_1e5_m_s": 3.05, "ballistic_conductance_1e15_S_m2": {"(001)": 0.391, "(110)": 0.372, "(111)": 0.373}}, "LAK": {"rho_lambda_1e-16_ohm_m2": 20.0, "mean_speed_1e5_m_s": 3.11, "ballistic_conductance_1e15_S_m2": {"(001)": 0.388, "(110)": 0.367, "(111)": 0.368}}, "HSE06": {"rho_lambda_1e-16_ohm_m2": 19.8, "mean_speed_1e5_m_s": 3.88, "ballistic_conductance_1e15_S_m2": {"(001)": 0.389, "(110)": 0.371, "(111)": 0.37}}, "r²SCAN with spin–orbit coupling": {"rho_lambda_1e-16_ohm_m2": 26.0, "mean_speed_1e5_m_s": 2.49, "ballistic_conductance_1e15_S_m2": {"(001)": 0.291, "(110)": 0.287, "(111)": 0.287}}}, "at_0_K": {"Hall_coefficient_1e-10_m3_C": {"r²SCAN": {"equal_mean_free_paths": 7.96, "equal_relaxation_times": -4.89}}, "largest_change_of_a_component_with_finer_meshes_and_sheets_in_r²SCAN": {"equal_mean_free_paths": {"1e-10_m3_C": 0.03, "percent_of_the_largest_component": 0.4}, "equal_relaxation_times": {"1e-10_m3_C": 0.021, "percent_of_the_largest_component": 0.4}}}, "copper_calculated_likewise": {"Hall_coefficient_at_295_K_1e-10_m3_C": {"with_the_phonons'_scattering": {"r²SCAN": -0.399, "PBEsol": -0.389, "RPBE": -0.477}, "equal_mean_free_paths": {"r²SCAN": -0.357, "PBEsol": -0.358, "LAK": -0.35, "HSE06": -0.375}, "equal_relaxation_times": {"r²SCAN": -0.452, "PBEsol": -0.453, "LAK": -0.444, "HSE06": -0.472}}, "transverse_magnetoresistance_at_100_T_nm_percent": {"r²SCAN": 0.027, "PBEsol": 0.027, "LAK": 0.027, "HSE06": 0.028}}, "structure_in_r²SCAN": {"conventional_cell": {"lengths_A": [7.3591, 7.3591, 7.3591], "angles_deg": [90.0, 90.0, 90.0]}, "primitive_vectors_A": [[0.0, 3.6796, 3.6796], [3.6796, 0.0, 3.6796], [3.6796, 3.6796, 0.0]], "fractional_sites": [["Sc", 0.75, 0.75, 0.75], ["Sc", 0.5, 0.5, 0.5], ["Ir", 0.125, 0.125, 0.125], ["Ir", 0.125, 0.125, 0.625], ["Ir", 0.125, 0.625, 0.125], ["Ir", 0.625, 0.125, 0.125]]}, "notes_on_the_results": {"doubts": ["In HSE06 the program warned of a possible lower state, with a gap or unpaired spins, though true metals can get that warning too. None was searched for.", "Its lattice has imaginary harmonic phonons at 295 K in r²SCAN, of up to 6.2i meV. Whether the real crystal keeps this structure wasn't calculated.", "The mean Hall coefficient's sign depends on the scattering: r²SCAN's for equal paths is the opposite of that for equal times, and so may be wrong."]}, "run_times": ["r²SCAN relaxation of the crystal, with a search for lower electronic states, in our DFT code (6 atoms): 215 s on 32 vCPUs (Intel Xeon).", "r²SCAN Fermi sheets at 295 K, with their orbits in a magnetic field, in our DFT code, in which at least one calculation stopped for want of memory: 49 s on 16 vCPUs (Intel Xeon).", "r²SCAN Fermi sheets at 295 K, with their orbits in a magnetic field, in our DFT code (6 atoms): 65 s on 16 vCPUs (Intel Xeon).", "r²SCAN Fermi sheets at 0 K, with their orbits in a magnetic field, in our DFT code, 2 runs (6 atoms): 47 to 48 s each on 16 vCPUs (AMD EPYC, AMD EPYC 9755).", "PBEsol Fermi sheets at 295 K, with their orbits in a magnetic field, in our DFT code, in which at least one calculation stopped for want of memory: 52 s on 16 vCPUs (AMD EPYC 9755).", "PBEsol Fermi sheets at 295 K, with their orbits in a magnetic field, in our DFT code (6 atoms): 35 s on 16 vCPUs (AMD EPYC).", "LAK Fermi sheets at 295 K, with their orbits in a magnetic field, in our DFT code, in which at least one calculation stopped for want of memory: 69 s on 16 vCPUs (Intel Xeon).", "LAK Fermi sheets at 295 K, with their orbits in a magnetic field, in our DFT code (6 atoms): 43 s on 16 vCPUs (Intel Xeon).", "HSE06 Fermi sheets at 295 K, with their orbits in a magnetic field, in our DFT code, in which at least one calculation stopped for want of memory: 62 s on 16 vCPUs (AMD EPYC).", "HSE06 Fermi sheets at 295 K, with their orbits in a magnetic field, in our DFT code (6 atoms): 48 s on 16 vCPUs (Intel Xeon).", "r²SCAN with spin–orbit coupling Fermi sheets at 295 K, with their orbits in a magnetic field, in our DFT code (6 atoms): 225 s on 16 vCPUs (AMD EPYC 9755).", "r²SCAN phonons and their Hall coefficient, in our DFT code (6 atoms): 1,700 s on 32 vCPUs (AMD EPYC).", "r²SCAN Fermi sheets at 295 K, for the sum over their triangles, in our DFT code (6 atoms): 546 s on 16 vCPUs (Intel Xeon).", "PBEsol Fermi sheets at 295 K, for the sum over their triangles, in our DFT code (6 atoms): 317 s on 16 vCPUs (Intel Xeon).", "LAK Fermi sheets at 295 K, for the sum over their triangles, in our DFT code (6 atoms): 169 s on 16 vCPUs (AMD EPYC 9755).", "HSE06 Fermi sheets at 295 K, for the sum over their triangles, in our DFT code (6 atoms): 913 s on 16 vCPUs (Intel Xeon)."]}